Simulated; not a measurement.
{"formula": "Pd6Ag2Au", "space_group": "Fmmm", "property": "Mössbauer parameters", "of": {"nucleus": "197Au"}, "method": {"name": "r²SCAN", "program": "dft", "known_error": "Those of linear gold(I) were 11 to 38% too small, and those of square-planar gold(III) up to 1.9 mm/s off, most of all where the measured one is near zero."}, "notes": ["Spin–orbit coupling is left out, which can move the gradients at and beside Au. In our tests it moved some heavy elements' by next to nothing, and Bi's in Bi₂Se₃ by over half."], "structure": {"cell": {"a": 3.948, "b": 11.844, "c": 12.063}, "sites": [["Pd", "8i", 0, 0, 0.3309], ["Pd", "16m", 0, 0.1668, 0.1694], ["Ag", "8h", 0, 0.3326, 0], ["Au", "4a", 0, 0, 0]], "relaxed_in": "r²SCAN", "starting_structure": "a calculated one from the Alexandria database"}, "values": {"sites": {"Au": {"isomer_shift_mm_per_s": null, "quadrupole_splitting_mm_per_s": -0.32, "Vzz_1e21_V_per_m2": -2.94, "asymmetry": 0.41, "Vzz_axis": "along c"}}}, "ground_state": {"method": "r²SCAN", "program": "dft", "energy_above_hull_meV_per_atom": 12, "magnetic_order": "none"}, "notes_on_the_results": {"notes": ["The parameters are for atoms at rest. Velocities are for the γ ray of 77.3 keV. The splitting has the sign of eQVzz, for the ground level's tabulated quadrupole moment Q of +547 mb (Stone, IAEA, INDC(NDS)-0833, 2021).", "At Au the isomer shift comes out as +1.04 mm/s.", "By Löwdin's projections in the DFT code, Au's d orbitals hold 9.74 electrons, and dxy + dx²−y² − (dxz + dyz)/2 − dz² is +0.02, with z along the axis of Vzz. These counts move charge from anions to cations, so they compare only between sites with like neighbours, and to about 0.03 electron. A positive imbalance makes Vzz more positive, but uneven p orbitals, which aren't counted, often outweigh it.", "The isomer shift is against a source in Pt, from the density at the nucleus by a straight line that is fitted to the measured shifts of 12 sites. It misses those by nearly a fifth of their range, so the shift isn't given as a value."]}, "run_times": {"this_property": ["r²SCAN single point with electric field gradients (9 atoms, 3,000 k-points): 98 s on 16 vCPUs (Intel Xeon).", "r²SCAN single point with electric field gradients on a coarser k-mesh as a check (9 atoms, 1,536 k-points): 56 s on 4 vCPUs (Intel Xeon).", "r²SCAN single point (9 atoms, 648 k-points): 49 s on 4 vCPUs (AMD EPYC).", "Together these used 33 vCPU-minutes."]}}